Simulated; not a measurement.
{"formula": "Sr(OH)I", "space_group": "C2/m", "property": "orbital make-up of the electronic states", "method": {"name": "r²SCAN, with Löwdin's projections of the states", "program": "our DFT code", "known_error": "In our tests on 61 crystals, our DFT code and VASP agreed within 0.05 eV on a centre and 1 point on a share nine times in ten, but another choice of orbitals often changes a share by 10 to 60% of itself, and typically moves a centre by 0.1 eV, or by 0.3 for an early metal's d and 0.7 for a metal's p."}, "notes": ["Our DFT code projects the states on free atoms' orbitals, made orthogonal by Löwdin's method, and our own script averages over energy, so counts and shares are approximate.", "A shell's centre is the mean energy of the middle 80% of its filled states, over all its element's atoms, and its marks are the means around their 10% and 90% points. Its count includes its share of the bonds, so a formally empty shell has one too.", "What a shell has below the lowest energy that is counted, as in the 2s bands of N, O and F, is left out, so its count can be short.", "Energies are from the valence-band top, and states are counted down to −12 eV. A shell may have gaps between its marks, so its centre is a mean and needn't be a level. Weight in a distant band can pull a mark far out, and the centre too.", "The shares of the highest filled and the lowest empty state are means over any states that are degenerate with them. Those within 0.3 eV can differ, since a flatter band nearby can outweigh that state.", "The empty d shell of Sr is projected on for the shares, and not for the counts.", "The d shell of Sr is wide enough to take in part of the neighbours' states, so its weight in the filled states can be too high.", "These states are calculated without spin–orbit coupling, which would split I 5p.", "The remaining notes are on the crystal's structure and ground state.", "The gap in r²SCAN is typically 20 to 30% too narrow, by our tests.", "With spin–orbit coupling a gap in r²SCAN is usually too narrow, so it needn't be nearer the real one than the gap without."], "caution": "Some of these results are doubtful; see the notes after them.", "values": {"filled_shells": {"O 2p": {"electrons_per_atom": 5.2, "centre_eV": -2.41, "lower_mark_eV": -5.1, "upper_mark_eV": -1.0}, "H 1s": {"electrons_per_atom": 0.3, "centre_eV": -5.12, "lower_mark_eV": -5.3, "upper_mark_eV": -4.8}, "I 5p": {"electrons_per_atom": 5.7, "centre_eV": -0.97, "lower_mark_eV": -1.8, "upper_mark_eV": -0.3}}, "shares_within_0.3_eV_of_the_valence_band_top_percent": {"I 5p": 91, "O 2p": 6, "Sr 4d": 3, "the rest": 1}, "shares_within_0.3_eV_of_the_conduction_band_bottom_percent": {"H 1s": 6, "I 5p": 2, "O 2p": 2, "Sr 4d": 1, "the rest": 89}, "shares_of_the_highest_filled_state_percent": {"I 5p": 98, "Sr 4d": 1}, "shares_of_the_lowest_empty_state_percent": {"H 1s": 6, "O 2p": 1, "Sr 4d": 1, "the rest": 92}}, "structure": {"cell": {"a": 12.159, "b": 4.409, "c": 7.538, "beta": 108.22}, "sites": [["Sr", "4i", 0.2014, 0, 0.2819], ["O", "4i", 0.3396, 0, 0.6027], ["H", "4i", 0.4206, 0, 0.6127], ["I", "4i", 0.1007, 0, 0.8052]], "relaxed_in": "r²SCAN", "starting_structure": "a calculated one from the Open Quantum Materials Database"}, "ground_state": {"method": "r²SCAN", "program": "our DFT code", "energy_above_hull_meV_per_atom": 0, "magnetic_order": "none"}, "notes_on_the_results": {"notes": ["The rest of the states lies in shells that aren't named, such as most elements' outer s, or in no orbital, as between the atoms. At the conduction-band bottom it is so large that the named shells are a poor description. Most metals' empty p shells aren't projected on, so their neighbours' counts and shares take in part of that weight."]}, "run_times": {"this_property": ["Our DFT code, r²SCAN single point with density of states, 2 runs (8 atoms, 144 k-points, 1,568-point k-mesh for the density of states): 32 to 43 s each on 16 vCPUs (Intel Xeon).", "Of these, the runs added for the analysis of the shells (methods run: r²SCAN) used 8.5 vCPU-minutes.", "Of these, the runs added for the analysis of the band edges (methods run: r²SCAN) used 11 vCPU-minutes.", "A calculation may also rest on runs that weren't added for it."]}}